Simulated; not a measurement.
{"material": "amorphous Ti₆₄Hf₁₄Nb₁₃Si₉ oxide", "family": "optical oxide films and glasses", "design": {"base": "Ti", "second": "Nb", "second_percent": 13, "third": "Si", "third_percent": 9, "fourth": "Hf", "fourth_percent": 14}, "nominal_atomic_percent": {"Hf": 4.57, "Nb": 4.24, "O": 67.37, "Si": 2.94, "Ti": 20.88}, "method": "One cell of this glass, which learned potentials quenched from the melt and DFT then relaxed. One cell's values scatter about the glass's. Springs kept the hot anions from pairing. So fast a quench leaves more disorder than a real glass has, and the composition may really crystallise or unmix. VASP then calculated the cells in r²SCAN+rVV10 at one k-point, without spin. A cell counts as relaxed if no force is over 0.15 eV/Å. A learned potential proposes how the ions follow a strain or a field, and directions in which it slides are pinned. That can leave one cell's modulus a fifth too high. The moduli are Voigt's averages, an upper bound. Neighbours are counted within 1.32 times the cation's usual distance to its three nearest anions, and their means are over the cations. The mean bond length averages each kind of bond's median. The formation energy is from the elements' crystals and molecules, whose runs had their own cutoff and k-meshes, with no correction. The electrons' responses are plain r²SCAN's. The spectrum is of independent electrons on a finer mesh, with the empty bands raised by HSE06's shift. Tauc's line is fitted where α is 30,000 to 200,000 per cm, and no gap is given where it ends well below the cells' lowest transitions. The index is at 633 nm, from ε∞ in a finite field, with that spectrum's dispersion.", "check_against_measurements": {"summary": "Against measurements on dense films and bulk glasses of oxides and oxynitrides, this method's mean error, and its root-mean-square error in a change, were: density 1% low and 5% (45 cases); Young's modulus 18% low and 21% (29 cases); index 1% high and 3% (34 cases); dielectric constant κ 3% low and 37% (76 cases); Tauc gap 13% low and 23% (31 cases, and 1 with no value). Over amorphous materials of all sorts, they were 1% high and 2% for 50 bond lengths, and 1% high and 13% for 53 coordination numbers. No formation energy or thermal conductivity was compared.", "properties": {"density": {"bar": "met", "least_change_taken_as_resolved": "12%"}, "Young's modulus": {"bar": "missed, with an error in a change of 21% (23% among films), against a bar of 11% and 64% for predicting no change", "least_change_taken_as_resolved": "26%"}, "refractive index": {"bar": "missed, with an error in a change of 4.1% among films, against a bar of 3.5% and 19% for predicting no change", "least_change_taken_as_resolved": "7%"}, "dielectric constant κ": {"bar": "missed, with an error in a change of 37% (45% among films), against a bar of 15% and 90% for predicting no change", "least_change_taken_as_resolved": "57%"}, "Tauc gap": {"bar": "missed, with an error in a change of 23%, against a bar of 9% and 39% for predicting no change", "least_change_taken_as_resolved": "26%"}, "mean bond length": {"bar": "missed, with an error in a change of 2.7% among films, against a bar of 2% and 22% for predicting no change", "least_change_taken_as_resolved": "4%"}, "mean coordination number": {"bar": "missed, with an error in a change of 13% (15% among films), against a bar of 10% and 69% for predicting no change", "least_change_taken_as_resolved": "17%"}}}, "atoms_in_the_cell": {"Hf": 4, "Nb": 6, "O": 67, "Si": 2, "Ti": 20}, "density_g_per_cm3": 4.849, "youngs_modulus_gpa": 132.443, "mean_coordination": 5.75, "mean_bond_length_angstrom": 1.97, "formation_energy_ev_per_atom": -3.24, "bulk_modulus_gpa": 123.256, "shear_modulus_gpa": 50.133, "failures": [], "structure_from_the_learned_potential": {"cubic_cell_side_angstrom": 10.482, "positions_angstrom": {"Hf": [[9.449, 1.878, 4.242], [9.595, 3.471, 7.18], [5.061, 5.596, 1.074], [7.588, 0.23, 6.57]], "Nb": [[7.91, 2.434, 9.716], [1.687, 4.109, 4.44], [2.239, 4.643, 8.304], [3.872, 8.853, 9.369], [0.636, 8.991, 4.112], [2.257, 1.834, 6.534]], "O": [[7.821, 3.097, 3.546], [8.595, 4.494, 5.625], [9.763, 3.155, 0.028], [6.157, 5.164, 9.975], [10.417, 7.709, 8.393], [7.905, 3.873, 8.309], [7.165, 1.048, 8.355], [6.617, 8.91, 6.303], [7.016, 8.02, 3.588], [9.592, 7.847, 0.592], [7.465, 8.737, 9.487], [5.87, 3.313, 6.76], [8.472, 6.071, 9.487], [2.376, 3.988, 6.43], [2.009, 9.085, 9.364], [1.603, 6.091, 9.808], [2.314, 6.407, 7.383], [1.98, 3.473, 10.095], [9.488, 1.916, 8.532], [3.109, 5.03, 1.122], [1.091, 2.896, 8.027], [6.374, 1.016, 2.223], [6.205, 5.412, 5.199], [5.167, 10.055, 4.068], [2.738, 2.416, 4.691], [3.58, 1.956, 7.794], [4.749, 0.027, 9.537], [8.049, 9.392, 1.828], [5.467, 2.605, 4.186], [1.821, 1.269, 0.451], [3.167, 5.301, 4.237], [4.867, 7.546, 5.26], [1.951, 3.505, 2.623], [4.05, 8.771, 7.537], [3.529, 1.408, 2.411], [0.68, 9.667, 2.148], [6.407, 6.344, 7.75], [8.125, 0.84, 0.188], [3.171, 9.144, 1.114], [6.843, 6.958, 1.051], [4.771, 7.344, 10.026], [4.049, 4.663, 8.507], [9.818, 7.738, 3.621], [10.386, 10.247, 9.85], [5.881, 2.764, 9.394], [2.514, 8.618, 3.735], [1.777, 7.051, 1.834], [5.515, 0.525, 6.621], [9.199, 9.858, 7.305], [0.142, 0.224, 4.5], [8.222, 2.14, 6.005], [7.592, 3.399, 1.046], [0.066, 5.183, 7.824], [1.283, 0.451, 7.363], [0.113, 5.235, 1.083], [8.53, 5.665, 2.803], [4.806, 3.323, 1.226], [0.784, 8.516, 6.06], [7.99, 0.231, 4.427], [9.849, 2.14, 2.312], [0.358, 2.686, 5.582], [10.302, 4.199, 3.65], [8.563, 6.95, 5.795], [0.664, 5.818, 5.194], [3.261, 0.26, 5.564], [4.353, 7.159, 2.462], [5.712, 5.019, 2.827]], "Si": [[2.991, 8.036, 2.297], [1.666, 5.717, 0.92]], "Ti": [[5.28, 1.324, 8.343], [9.342, 3.807, 1.885], [6.863, 3.6, 5.255], [0.582, 2.153, 9.714], [4.145, 1.251, 4.034], [0.69, 6.76, 6.859], [8.652, 9.589, 0.075], [6.882, 9.956, 3.23], [9.372, 5.802, 4.46], [8.124, 7.453, 2.273], [10.095, 6.591, 9.875], [2.975, 2.882, 1.266], [4.676, 9.382, 5.87], [0.301, 9.536, 7.949], [6.277, 2.78, 2.356], [6.889, 6.969, 9.584], [4.774, 6.089, 4.077], [5.951, 4.422, 8.269], [6.797, 7.08, 6.055], [1.44, 9.972, 0.609]]}}, "structure_relaxed_by_dft": {"cubic_cell_side_angstrom": 10.476, "positions_angstrom": {"Hf": [[9.449, 1.906, 4.23], [9.59, 3.461, 7.177], [5.066, 5.603, 1.069], [7.571, 0.235, 6.552]], "Nb": [[7.898, 2.427, 9.698], [1.692, 4.106, 4.445], [2.227, 4.639, 8.304], [3.877, 8.86, 9.381], [0.635, 9.0, 4.106], [2.26, 1.827, 6.532]], "O": [[7.8, 3.092, 3.545], [8.601, 4.483, 5.622], [9.743, 3.189, 0.008], [6.158, 5.166, 9.958], [10.42, 7.696, 8.392], [7.903, 3.868, 8.303], [7.166, 1.043, 8.348], [6.609, 8.898, 6.296], [7.01, 8.008, 3.602], [9.589, 7.837, 0.609], [7.447, 8.743, 9.492], [5.868, 3.3, 6.763], [8.477, 6.058, 9.479], [2.392, 3.991, 6.423], [2.014, 9.089, 9.358], [1.602, 6.091, 9.8], [2.308, 6.417, 7.373], [1.965, 3.488, 10.09], [9.493, 1.897, 8.528], [3.116, 5.025, 1.123], [1.089, 2.903, 8.022], [6.349, 1.016, 2.224], [6.229, 5.41, 5.202], [5.157, 10.041, 4.07], [2.738, 2.414, 4.686], [3.573, 1.962, 7.804], [4.757, 0.038, 9.548], [8.023, 9.377, 1.828], [5.455, 2.606, 4.188], [1.808, 1.274, 0.443], [3.169, 5.298, 4.229], [4.864, 7.531, 5.25], [1.939, 3.496, 2.622], [4.06, 8.766, 7.543], [3.511, 1.403, 2.416], [0.68, 9.643, 2.148], [6.416, 6.342, 7.747], [8.144, 0.854, 0.204], [3.17, 9.148, 1.112], [6.853, 6.931, 1.057], [4.774, 7.348, 10.045], [4.044, 4.656, 8.503], [9.811, 7.74, 3.622], [10.372, 10.214, 9.846], [5.876, 2.765, 9.38], [2.518, 8.621, 3.744], [1.788, 7.058, 1.827], [5.511, 0.533, 6.606], [9.174, 9.845, 7.302], [0.134, 0.243, 4.487], [8.224, 2.146, 6.006], [7.575, 3.404, 1.043], [0.076, 5.176, 7.8], [1.26, 0.456, 7.351], [0.124, 5.234, 1.103], [8.534, 5.657, 2.803], [4.802, 3.317, 1.206], [0.774, 8.515, 6.055], [7.966, 0.248, 4.418], [9.827, 2.132, 2.284], [0.37, 2.686, 5.589], [10.276, 4.149, 3.665], [8.58, 6.933, 5.806], [0.677, 5.811, 5.166], [3.257, 0.262, 5.572], [4.361, 7.154, 2.462], [5.706, 4.998, 2.83]], "Si": [[3.001, 8.04, 2.301], [1.672, 5.714, 0.924]], "Ti": [[5.277, 1.325, 8.328], [9.329, 3.806, 1.874], [6.862, 3.588, 5.25], [0.569, 2.17, 9.718], [4.148, 1.247, 4.038], [0.688, 6.757, 6.845], [8.641, 9.588, 0.078], [6.865, 9.957, 3.224], [9.375, 5.782, 4.458], [8.122, 7.45, 2.285], [10.094, 6.596, 9.878], [2.972, 2.877, 1.272], [4.675, 9.356, 5.874], [0.291, 9.526, 7.926], [6.257, 2.787, 2.339], [6.901, 6.958, 9.577], [4.786, 6.076, 4.075], [5.937, 4.421, 8.26], [6.814, 7.072, 6.054], [1.431, 9.968, 0.602]]}}, "run_times": ["melt and quench on the learned potential PET-MAD-S 1.6 (with VASP's single points, to correct its pressure), 6 runs (98 to 101 atoms): 6,275 to 7,151 s each on 4 vCPUs (AMD EPYC).", "r²SCAN+rVV10 relaxation in VASP, 6 runs (98 to 101 atoms): 391 to 2,294 s each on 16 vCPUs (AMD EPYC, Intel Xeon).", "r²SCAN response to a field in VASP, 4 runs (98 to 101 atoms): 1,333 to 2,339 s each on 16 vCPUs (AMD EPYC, Intel Xeon).", "r²SCAN+rVV10 force constants in VASP, 4 runs (98 to 101 atoms): 576 to 2,647 s each on 16 vCPUs (AMD EPYC, Intel Xeon).", "r²SCAN+rVV10 elastic constants in VASP, 6 runs (98 to 101 atoms): 1,126 to 2,104 s each on 16 vCPUs (AMD EPYC, Intel Xeon).", "HSE06 levels in VASP, 4 runs (98 to 101 atoms): 230 to 402 s each on 16 vCPUs (AMD EPYC, Intel Xeon).", "r²SCAN optical spectrum in VASP, 4 runs (98 to 101 atoms): 640 to 1,251 s each on 16 vCPUs (AMD EPYC, Intel Xeon)."]}